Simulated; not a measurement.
{"film": "amorphous In–Ga–Zn oxide (In:Ga:Zn = 3:2:1)", "defect": "none", "method": "Plane-wave PAW DFT in VASP 6.6.1, with the potentials In_d, Ga_d_GW, Zn, O and H, at 450 eV, in a periodic amorphous cell of about 72 metal atoms, made self-consistent at the one k-point (¼, ¼, ¼). Each run begins with a rough one in PBEsol, which in a charged cell gives a BRMIX warning, as it starts from neutral atoms. Every run is a single point at a structure that r²SCAN relaxed in our DFT code, in a cell that a learned potential had quenched. r²SCAN and LAK are meta-GGAs, and HSE06 is a screened hybrid. A shift is a core electron's binding energy, as XPS sees it, less its element's mean in the perfect cell. An initial-state shift has no hole, and is that of the depth of r²SCAN's 1s level, for the metals too. A shift with the hole comes from the cost in total energy of taking an electron from one atom's O 1s, In 3d, Ga 2p or Zn 2p shell and out of the cell, while the valence electrons relax, without spin, and the atoms and the other core electrons are held. That cost less the 1s level's depth is set against its mean over eight O, or two atoms of that metal, drawn at random from the perfect cell, and the difference is added to the initial-state shift. So a cell's drawn atoms of one element have the same mean shift in every method, and the methods' agreement on the metals is partly by construction. The crystals were relaxed in r²SCAN in VASP, and then run likewise. In, Ga and Zn count as bonded to O within 2.65, 2.35 and 2.5 Å, and to H within 2.45, 2.2 and 2.25, and H to O within 1.3.", "film's_making": "The film is modelled by 8 cubic, periodic and stoichiometric cells of 174 atoms, with no surface and no hydrogen of their own. A learned potential cooled each from a melt, at 10 K/ps from 1,900 to 700 K, at no pressure. r²SCAN relaxed the cells to zero pressure, though a cube keeps a shear stress of about 1 GPa, and aged them: it put a vacancy (neutral, and +2) or a proton at each O, or a hydride beside each metal atom, relaxed, undid that and relaxed again, and kept any form that was over 0.04 eV lower with no O–O or metal–metal bond. A wider search can still find lower ones. A sputtered or ALD film isn't made so, and its structure may differ.", "known_errors": "An initial-state shift can have the wrong sign beside a defect: in our first 450 or so defects, r²SCAN's hole added 0.4 to 1.0 eV at a hydroxyl, and took 0.3 to 1.0 eV from a metal with trapped electrons, 0.2 ± 0.1 from a hydride's metal and 0.1 ± 0.2 from an O beside a vacancy. Beside a charged defect that was alone, with no free carriers, the shifts would be roughly 0.2 eV higher for each positive charge and lower for each negative one, which can be 100% of them, and that isn't added. The few drawn atoms leave the zero of the shifts with a hole unsure by about 0.04 eV, or 8% of a shift of 0.5 eV. In five defects' cells, a cutoff of 600 eV or four k-points moved r²SCAN's shifts by at most 0.01 eV, or 2% of their mean size. Between gases, such shifts were within about 5% of those of PySCF with all electrons, though each metal had only two or three gases. No larger cell was tried, and no second code has repeated a film.", "lab_check": "Against hydroxyls' measured O 1s shifts in eight crystalline hydroxides and oxyhydroxides, r²SCAN's were 14% (0.16 eV) off on average, mostly too small, which passes our bar of 25%. LAK's and HSE06's were 12% off. In amorphous InGaZnO₄, ZnGa₂O₄ and ZnAl₂O₄, seven separations of O 1s from a metal's line, less the same in that metal's own oxide, were 92% (0.23 eV) off in r²SCAN, which misses that bar, though the sources themselves scatter by 0.1 to 0.3 eV. The shifts of metal–metal bonds in GaSe and InSe had the right sign and were 33% too small, but are too few for a test. No shift at a vacancy or a hydride was checked.", "series": "XPS shifts: perfect cells of amorphous In–Ga–Zn oxide (In:Ga:Zn = 3:2:1)", "cell": {"name": "cell 1", "atoms": "In36 Ga24 Zn12 O102", "side_Å": 13.07, "film's_density_g/cm³": 6.15}, "atoms": [{"line": "In 3d of atom 8", "neighbours": "O at 2.00, 2.09, 2.15, 2.17 and 2.20 Å; nearest metal Ga at 2.82 Å", "initial-state_shift_in_r²SCAN_eV": 0.03, "shift_with_the_hole_eV": {"r²SCAN": 0.1, "LAK": 0.09, "HSE06": 0.08}}, {"line": "In 3d of atom 17", "neighbours": "O at 2.03, 2.08, 2.12, 2.33 and 2.36 Å; nearest metal In at 3.28 Å", "initial-state_shift_in_r²SCAN_eV": 0.35, "shift_with_the_hole_eV": {"r²SCAN": 0.28, "LAK": 0.29, "HSE06": 0.3}}, {"line": "Ga 2p of atom 46", "neighbours": "O at 1.83, 1.84, 1.86 and 1.88 Å; nearest metal Zn at 2.88 Å", "initial-state_shift_in_r²SCAN_eV": 0.05, "shift_with_the_hole_eV": {"r²SCAN": 0.05, "LAK": 0.06, "HSE06": 0.04}}, {"line": "Ga 2p of atom 50", "neighbours": "O at 1.82, 1.85, 1.87 and 1.88 Å; nearest metal In at 3.04 Å", "initial-state_shift_in_r²SCAN_eV": -0.03, "shift_with_the_hole_eV": {"r²SCAN": -0.02, "LAK": -0.03, "HSE06": -0.01}}, {"line": "Zn 2p of atom 60", "neighbours": "O at 1.93, 2.01, 2.09, 2.15 and 2.21 Å; nearest metal In at 3.07 Å", "initial-state_shift_in_r²SCAN_eV": -0.1, "shift_with_the_hole_eV": {"r²SCAN": -0.1, "LAK": -0.1, "HSE06": -0.11}}, {"line": "Zn 2p of atom 71", "neighbours": "O at 1.94, 2.02, 2.02 and 2.03 Å; nearest metal In at 3.08 Å", "initial-state_shift_in_r²SCAN_eV": 0.05, "shift_with_the_hole_eV": {"r²SCAN": 0.05, "LAK": 0.04, "HSE06": 0.06}}, {"line": "O 1s of atom 77", "neighbours_(and_how_many_O_each_metal_has)": "In at 2.03 Å (5 O), In at 2.07 Å (6 O), In at 2.09 Å (5 O)", "initial-state_shift_in_r²SCAN_eV": -0.29, "shift_with_the_hole_eV": {"r²SCAN": -0.43, "LAK": -0.45, "HSE06": -0.42}}, {"line": "O 1s of atom 93", "neighbours_(and_how_many_O_each_metal_has)": "Ga at 1.92 Å (5 O), In at 2.17 Å (6 O), In at 2.20 Å (5 O), In at 2.32 Å (5 O)", "initial-state_shift_in_r²SCAN_eV": 0.04, "shift_with_the_hole_eV": {"r²SCAN": -0.06, "LAK": -0.06, "HSE06": -0.06}}, {"line": "O 1s of atom 99", "neighbours_(and_how_many_O_each_metal_has)": "In at 2.06 Å (6 O), In at 2.12 Å (5 O), In at 2.13 Å (6 O), In at 2.18 Å (6 O)", "initial-state_shift_in_r²SCAN_eV": -0.46, "shift_with_the_hole_eV": {"r²SCAN": -0.38, "LAK": -0.4, "HSE06": -0.37}}, {"line": "O 1s of atom 105", "neighbours_(and_how_many_O_each_metal_has)": "Ga at 1.83 Å (4 O), In at 2.07 Å (5 O), In at 2.17 Å (6 O)", "initial-state_shift_in_r²SCAN_eV": 0.18, "shift_with_the_hole_eV": {"r²SCAN": 0.24, "LAK": 0.26, "HSE06": 0.23}}, {"line": "O 1s of atom 116", "neighbours_(and_how_many_O_each_metal_has)": "In at 2.09 Å (5 O), In at 2.17 Å (6 O), In at 2.28 Å (6 O), In at 2.42 Å (6 O)", "initial-state_shift_in_r²SCAN_eV": -0.32, "shift_with_the_hole_eV": {"r²SCAN": -0.56, "LAK": -0.56, "HSE06": -0.57}}, {"line": "O 1s of atom 130", "neighbours_(and_how_many_O_each_metal_has)": "Ga at 1.82 Å (4 O), In at 2.08 Å (6 O), In at 2.14 Å (6 O)", "initial-state_shift_in_r²SCAN_eV": -0.28, "shift_with_the_hole_eV": {"r²SCAN": -0.14, "LAK": -0.14, "HSE06": -0.16}}, {"line": "O 1s of atom 167", "neighbours_(and_how_many_O_each_metal_has)": "Ga at 1.83 Å (4 O), In at 2.05 Å (5 O), In at 2.14 Å (6 O)", "initial-state_shift_in_r²SCAN_eV": -0.06, "shift_with_the_hole_eV": {"r²SCAN": 0.1, "LAK": 0.11, "HSE06": 0.1}}, {"line": "O 1s of atom 173", "neighbours_(and_how_many_O_each_metal_has)": "Ga at 1.81 Å (4 O), In at 2.10 Å (5 O), In at 2.18 Å (5 O), In at 2.61 Å (6 O)", "initial-state_shift_in_r²SCAN_eV": 0.11, "shift_with_the_hole_eV": {"r²SCAN": 0.15, "LAK": 0.15, "HSE06": 0.16}}], "initial-state_shifts_of_all_its_atoms_in_r²SCAN_eV": {"In": {"atoms": 36, "standard_deviation": 0.28, "least": -0.56, "most": 0.59, "mean_by_neighbours,_where_three_or_more_have_them": {"the 17 with 5 O": 0.08, "the 19 with 6 O": -0.07}}, "Ga": {"atoms": 24, "standard_deviation": 0.17, "least": -0.23, "most": 0.51, "mean_by_neighbours,_where_three_or_more_have_them": {"the 16 with 4 O": 0.05, "the 8 with 5 O": -0.11}}, "Zn": {"atoms": 12, "standard_deviation": 0.34, "least": -0.61, "most": 0.4, "mean_by_neighbours,_where_three_or_more_have_them": {"the 8 with 4 O": 0.03, "the 4 with 5 O": -0.06}}, "O": {"atoms": 102, "standard_deviation": 0.37, "least": -0.78, "most": 1.12, "mean_by_neighbours,_where_three_or_more_have_them": {"the 19 with In2Ga": -0.05, "the 7 with In2Ga2": 0.48, "the 7 with In2GaZn": 0.1, "the 4 with In2Zn": -0.48, "the 8 with In3": -0.39, "the 12 with In3Ga": 0.01, "the 8 with In3Zn": -0.04, "the 3 with In4": -0.36, "the 6 with InGa2": 0.05, "the 5 with InGa2Zn": 0.49, "the 10 with InGaZn": -0.22, "the 4 with InGaZn2": 0.12}}}, "mean_binding_energy_of_O_1s_less_a_metal_line's,_less_the_same_in_its_crystalline_oxide_eV": {"In 3d, against In₂O₃": {"r²SCAN": 0.12, "LAK": 0.13, "HSE06": 0.07}, "Ga 2p, against β-Ga₂O₃": {"r²SCAN": -0.42, "LAK": -0.39, "HSE06": -0.41}, "Zn 2p, against ZnO": {"r²SCAN": -0.37, "LAK": -0.35, "HSE06": -0.32}}, "mean_seconds_for_one_hole_on_16_vCPUs,_with_the_last_two_starting_from_r²SCAN's_orbitals": {"the start in PBEsol": 253, "r²SCAN": 440, "LAK": 518, "HSE06": 2972}, "run_times": ["r²SCAN ground state, with core levels and field gradients, in VASP (174 atoms): 734 s on 16 vCPUs (AMD EPYC).", "single points with a core hole in r²SCAN, then LAK, then HSE06, in VASP, 14 runs (174 atoms): 3,315 to 6,041 s each on 16 vCPUs (AMD EPYC, Intel Xeon).", "LAK ground state, with core levels and field gradients, in VASP (174 atoms): 875 s on 16 vCPUs (AMD EPYC).", "HSE06 ground state, with core levels and field gradients, in VASP (174 atoms): 3,494 s on 16 vCPUs (AMD EPYC)."]}